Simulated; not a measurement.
{"formula": "Y2Pt2O7", "space_group": "Fd-3m", "property": "large polarons", "method": {"name": "r²SCAN, by Fröhlich's model and Feynman's solution of it, from the band masses, the Born charges and the vibrations at Γ", "program": "dft", "known_error": "In our tests on six simple semiconductors and halides, the electrons' coupling lay within 20% of the value that follows from measurements in five (listed by Devreese, arXiv:cond-mat/0004497) and was half of it in CuCl (whose measured phonon we took from memory), and holes, edges of d or f bands and compounds of Pb, Bi or Po weren't tested."}, "notes": ["Spin–orbit coupling is left out. Where an edge is made of the levels of Pt, other than s levels, it can change that carrier's mass severalfold, and the other values change with the mass.", "Masses are in electron masses, at the polar phonons' energy from each band edge, and α is the Fröhlich coupling. The model leaves out short-range forces, which can trap a carrier whatever its α.", "The remaining notes are on the crystal's structure and ground state.", "In our tests on compounds of Rh, Ir, Pd, Pt or Au with oxygen or a halogen, the gap in r²SCAN was typically 30 to 50% narrower than HSE06's, which may itself be too wide."], "values": {"electron_frohlich_coupling": 1.73, "electron_polaron_binding_meV": 80, "electron_polaron_mass_m_e": 1.7, "hole_frohlich_coupling": 2.03, "hole_polaron_binding_meV": 94, "hole_polaron_mass_m_e": 2.4, "mean_longitudinal_polar_phonon_meV": 45}, "structure": {"origin_choice": 2, "cell": {"a": 10.185}, "sites": [["Y", "16c", 0, 0, 0], ["Pt", "16d", 0.5, 0.5, 0.5], ["O", "8a", 0.125, 0.125, 0.125], ["O", "48f", 0.4102, 0.125, 0.125]], "relaxed_in": "r²SCAN", "starting_structure": "a calculated one from the Materials Project"}, "ground_state": {"method": "r²SCAN", "program": "dft", "energy_above_hull_meV_per_atom": 0, "magnetic_order": "none"}, "notes_on_the_results": {"notes": ["ε∞ is 6.37 and ε₀ is 14.2, and 1/ε∞ − 1/ε₀, as a mean over directions, is 0.0864. The longitudinal polar modes that screen most lie between 19 and 85 meV. One mean stands for them only roughly.", "Electrons, at Γ: the conductivity mass is 1.2, and α uses ⟨√m⟩² = 1.2, over 2 bands. Summed over the polar modes, α is 1.73, and with a mean phonon of 45 meV the length √(ħ/2mω) is 8.4 Å. The polaron is bound by 79.8 meV, and its mass is 1.7. The bands' mixing, which is left out, would make the polaron heavier.", "Holes, at X: the conductivity mass is 1.6, and α uses ⟨√m⟩² = 1.7, over 2 bands. Summed over the polar modes, α is 2.03, and with a mean phonon of 45 meV the length √(ħ/2mω) is 7.1 Å. The polaron is bound by 94.2 meV, and its mass is 2.4. The bands' mixing, which is left out, would make the polaron heavier."]}, "run_times": {"this_property": ["r²SCAN DFPT Γ-point phonons, permittivity and Born charges with their ground state (22 atoms, 4×4×4 k-mesh, further k-points of its own for the field's response): 51 s on 16 vCPUs (AMD EPYC).", "r²SCAN single point with band energies, 2 runs (22 atoms, 4×4×4 k-mesh): 9 s (bands at 49 k-points) and 10 s (bands at 56 k-points) on 16 vCPUs (AMD EPYC).", "Together these used 19 vCPU-minutes."]}}